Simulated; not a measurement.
{"formula": "Pt9Al2Sn", "space_group": "P4/mmm", "property": "plasma frequency and Fermi velocity", "method": {"name": "r²SCAN", "program": "The DFT code and BoltzTraP2 26.3.1", "known_error": "In our tests on 28 metals, its plasma frequencies missed the measured ones by 13% in the median and were mostly too high, most of all in the magnets Fe and FeSn, at 1.7 and 2.6 times the measured."}, "notes": ["BoltzTraP2 interpolated the bands from 300 irreducible k-points. The sums over the Fermi surface are at 300 K, without spin–orbit coupling. The plasma frequency is Drude's, unscreened. All electrons are taken to have one mean free path λ, which isn't calculated. Correlations that make electrons heavier are left out."], "structure": {"cell": {"a": 3.933, "c": 11.826}, "sites": [["Pt", "1a", 0, 0, 0], ["Pt", "2e", 0, 0.5, 0.5], ["Pt", "2g", 0, 0, 0.338], ["Pt", "4i", 0, 0.5, 0.1771], ["Al", "2h", 0.5, 0.5, 0.3382], ["Sn", "1c", 0.5, 0.5, 0]], "relaxed_in": "r²SCAN", "starting_structure": "a calculated one from the Alexandria database"}, "values": {"plasma_frequency_eV": 2.89, "rms_fermi_velocity_1e5_m_per_s": 2.96, "resistivity_times_mean_free_path_1e-16_ohm_m2": 19.0, "lowest_plasma_frequency_eV": 2.11, "highest_plasma_frequency_eV": 3.21, "resistivity_times_mean_free_path_along_best_axis_1e-16_ohm_m2": 15.9, "resistivity_times_mean_free_path_along_worst_axis_1e-16_ohm_m2": 31.1}, "ground_state": {"method": "r²SCAN", "program": "dft", "energy_above_hull_meV_per_atom": 7, "magnetic_order": "none"}, "notes_on_the_results": {"notes": ["The plasma frequency is 3.21 eV in the ab plane and 2.11 along c, with a root mean square of 2.89. On their own k-mesh, these sums have 0.55 states per eV and atom at the Fermi level.", "The resistivity times λ is 15.9 × 10⁻¹⁶ Ω m² in the ab plane and 31.1 along c, with a harmonic mean of 19.0.", "The remaining notes are on the crystal's structure and ground state.", "Spin–orbit coupling takes the ground state's density of states at the Fermi level from 0.54 to 0.41 per eV per atom."]}, "run_times": {"this_property": ["r²SCAN single point with band energies (12 atoms, 256 k-points, bands at 56 k-points): 27 s on 4 vCPUs (Intel Xeon).", "r²SCAN single point with band energies, 4 runs (12 atoms, 256 k-points): from 8 s (bands at 300 k-points) to 23 s (bands at 320 k-points) on 16 vCPUs, summing to 59 s.", "BoltzTraP2, band interpolation and Boltzmann transport, 3 runs (12 atoms, 9 bands): from 4 s (56 irreducible k-points) to 6 s (300 irreducible k-points) on 4 vCPUs (AMD EPYC), summing to 15 s.", "Together these used 19 vCPU-minutes."]}}